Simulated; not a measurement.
{"material": "FeAl with Au on 3 of 10 Fe sites", "family": "alloyed compounds of solder joints and wire bonds", "design": {"compound": "FeAl", "pad_additive": "Au", "pad_percent": 30, "solder_additive": "none", "solder_percent": 30}, "method": "r²SCAN with PAW at 550 eV and 0.25 eV of Methfessel–Paxton smearing, on a k-mesh that stands for a block about 54 Å wide (80 Å for cells of up to eight atoms). The cell and atoms are relaxed within their starting symmetry, from a measured structure or a listed one that a learned potential may have relaxed. Additives sit where the learned potential PET-MAD, by relaxing candidates, finds them lowest. The elements and rivals were relaxed beforehand in the same way. Where a crystal has no moments and its bands overlap by under 0.4 eV, its gap is given too, in r²SCAN and HSE06, without spin–orbit coupling.", "check_against_measurements": {"summary": "For plain compounds the change of volume passed its check against diffraction, where differences between two missed by 1.6 percentage points (root mean square, 106 crystals), or 2.1 for those of Fe and Co (19). So did an additive's effect on it in alloys without Fe or Co, missing by 0.8 in 10 series. The heat was compared with calorimetry on 52 crystals, and on 11 additions, whose effects it missed by 3.7 kJ for each mole of atoms, against a bar of 2.5, and the energy above rivals is unchecked.", "properties": {"change of volume": {"bar": "missed, with an error in an additive's effect of 1.01 percentage points in alloys with Fe or Co, the only ones that missed, against a bar of 1 and 1.7 for predicting no change", "least_change_taken_as_resolved": "2.2 percentage points"}, "heat of reaction": {"bar": "missed, with an error in a change of 11 kJ for each mole of atoms, against a bar of 8 and 27 for predicting no change", "least_change_taken_as_resolved": "11.1 kJ/mol of atoms"}}}, "no_result": "The electrons did not reach self-consistency.", "run_times": ["search of arrangements with the learned potential PET-MAD (20 atoms): 38 s on 16 vCPUs (Intel Xeon).", "a step, with no result: 872 s on 16 vCPUs (Intel Xeon)."]}